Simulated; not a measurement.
{"formula": "Ti3SiO", "space_group": "Cmcm", "property": "relaxed structure and formation energy", "method": {"name": "r²SCAN", "program": "dft", "known_error": "On compounds other than oxides and halides in our tests, it missed measured formation enthalpies by 0.06 eV per atom and volumes by 1.6% on average. Its competing phases and elements may have used one too. Put on one zero, their energies agreed within 0.13 meV per atom in nine of ten, but about one magnetic run in fifty ended in another state."}, "notes": ["A learned potential took the relaxation's first steps, and DFT finished it. No distortion of lower symmetry was looked for, except any that an order of spins or orbitals brings, so the crystal may be unstable against one.", "The hull is built from a list of measured and predicted phases of these elements, in the same method. Most of those were relaxed by a learned potential and then loosely by DFT, which in a few left the potential's cell as it was.", "In our tests the cohesive energies of 22 transition metals missed by 0.4 eV per atom on average, and a compound carries its elements' errors in proportion.", "The states at the Fermi level are averaged over about 0.1 eV.", "A label such as Ti1 counts that element's sites, in the structure's order.", "The formation energy is relative to ω-Ti (lower in r²SCAN than its usual form), diamond Si and O₂ molecules.", "Our list of phases has no other structure of this formula, so none was compared."], "values": {"formation_energy_eV_per_atom": -1.596, "energy_above_hull_meV_per_atom": 0, "cohesive_energy_eV_per_atom": 5.91, "band_gap_eV": 0.0, "states_at_fermi_level_per_eV_per_atom": 0.38, "unenhanced_sommerfeld_coefficient_mJ_per_K2_per_mol_of_atoms": 0.9, "density_g_per_cm3": 4.81, "volume_Å3_per_atom": 12.96, "magnetic_order": "none", "dimensions_of_bonding": 3, "is_polar": false, "nearest_neighbours_Å": {"Ti–O": 2.05, "Ti–Si": 2.53}, "neighbours": {"Ti1": "2 O at 2.05 Å (151° apart), 2 Si at 2.53 Å and 10 Ti (4 at 2.96, 4 at 3.01 and 2 at 3.15 Å)", "Ti2": "2 O at 2.17 Å (93° apart), 3 Si (2 at 2.56 and 1 at 2.62 Å) and 10 Ti at 2.92 to 3.16 Å", "Si": "8 Ti (2 at 2.53, 4 at 2.56 and 2 at 2.62 Å)", "O": "6 Ti (2 at 2.05 and 4 at 2.17 Å) [OTi₆ octahedron, angles 87 to 93°]"}, "shortest_distances_of_other_pairs_Å": {"Si–Si": 3.15}, "lowest_mixture_of_other_formulas": [{"formula": "Ti5Si3O", "space_group": "P6_3/mcm", "share_of_atoms": 0.6, "formation_energy_eV_per_atom": -1.311, "structure_is_by_analogy": true}, {"formula": "Ti2O", "space_group": "Pnnm", "share_of_atoms": 0.4, "formation_energy_eV_per_atom": -1.986, "structure_is_by_analogy": true}], "energy_above_that_mixture_meV_per_atom": -15}, "structure": {"cell": {"a": 3.15, "b": 10.365, "c": 7.94}, "sites": [["Ti", "4c", 0, 0.05, 0.25], ["Ti", "8f", 0, 0.3618, 0.0512], ["Si", "4c", 0, 0.7412, 0.25], ["O", "4a", 0, 0, 0]], "relaxed_in": "r²SCAN", "before_relaxation": {"source": "a calculated one from the Alexandria database", "space_group": "Cmcm", "cell": {"a": 3.188, "b": 10.348, "c": 7.981}, "sites": [["Ti", "4c", 0, 0.0508, 0.25], ["Ti", "8f", 0, 0.3628, 0.0511], ["Si", "4c", 0, 0.7426, 0.25], ["O", "4a", 0, 0, 0]]}}, "notes_on_the_results": {"notes": ["The relaxed crystal is itself among the listed phases, one from Alexandria.", "No lower state came from starting with parallel spins."]}, "run_times": {"relaxation_and_ground_state": ["The learned potential PET-MAD, first guess at the structure, which DFT may not use (10 atoms): 15 s on 4 vCPUs (AMD EPYC).", "r²SCAN single point, 5 runs (10 atoms): from 7 s (80 k-points, spin-polarised) to 18 s (800 k-points) on 4 vCPUs (AMD EPYC), summing to 56 s.", "r²SCAN relaxation (10 atoms, 288 k-points, 6 steps): 8 s on 16 vCPUs (AMD EPYC).", "r²SCAN single point with band energies (10 atoms, 432 k-points, bands at 318 k-points): 9 s on 16 vCPUs (AMD EPYC).", "Together these used 9.3 vCPU-minutes."]}}